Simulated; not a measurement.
{"formula": "Cs2AgInCl6", "space_group": "Fm-3m", "property": "the gap and the moments in a hybrid functional", "method": {"name": "a hybrid functional, starting from the crystal as relaxed in r²SCAN+rVV10", "program": "dft", "settings": {"hybrid": "r2SCAN0"}, "run_in": "r²SCAN0", "as_run": ["The DFT code calculated the crystal as relaxed in r²SCAN+rVV10, with no atom moved, in r²SCAN0, which has 25% exact exchange at every range, with the rest of exchange and correlation from r²SCAN."], "in_general": "Bands and any moments are made self-consistent in the hybrid from the ground state's magnetic order, with atoms held and without spin–orbit coupling. The less a crystal screens, the more exact exchange it needs. In our tests against 125 nonmagnetic solids' measured gaps, HSE06 was mostly nearer where PBE0 gave under 5 eV, which averaged 0.5 too wide. PBE0 was nearer above. Beyond 6.5 eV both fell short. The DFT code gives the levels and the moments, and our own scripts find the band edges among them."}, "notes": ["The DFT code calculated the crystal as relaxed in r²SCAN+rVV10, with no atom moved, in r²SCAN0, which has 25% exact exchange at every range, with the rest of exchange and correlation from r²SCAN."], "values": {"band_gap_by_r²SCAN0_in_eV": 3.48}, "structure": {"cell": {"a": 10.423}, "sites": [["Cs", "8c", 0.25, 0.25, 0.25], ["Ag", "4a", 0, 0, 0], ["In", "4b", 0.5, 0.5, 0.5], ["Cl", "24e", 0.2576, 0, 0]], "relaxed_in": "r²SCAN+rVV10", "starting_structure": "a measured one from the Crystallography Open Database"}, "notes_on_the_results": {"notes": ["Band gap (r²SCAN0): 3.48 eV, direct, at Γ. r²SCAN+rVV10's own gap is 1.54 eV, and direct."]}, "run_times": {"this_calculation": ["r²SCAN0 single point with band energies (10 atoms, 3×3×3 k-mesh, bands at 2 k-points): 35 s on 16 vCPUs (Intel Xeon)."]}}